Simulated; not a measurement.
{"formula": "Mn2Co2GaGe", "space_group": "Pmc2_1", "property": "orbital make-up of the electronic states", "method": {"name": "r²SCAN, with Löwdin's projections of the states", "program": "our DFT code", "known_error": "In our tests on 61 crystals, our DFT code and VASP agreed within 0.05 eV on a centre and 1 point on a share nine times in ten, but another choice of orbitals often changes a share by 10 to 60% of itself, and typically moves a centre by 0.1 eV, or by 0.3 for an early metal's d and 0.7 for a metal's p."}, "notes": ["Our DFT code projects the states on free atoms' orbitals, made orthogonal by Löwdin's method, and our own script averages over energy, so counts and shares are approximate.", "A shell's centre is the mean energy of the middle 80% of its filled states, over all its element's atoms, and its marks are the means around their 10% and 90% points. Its count includes its share of the bonds, so a formally empty shell has one too.", "Energies are from the Fermi level, and states are counted down to −12 eV, or −17 for Ga 4s, Ga 4p, Ge 4s and Ge 4p. A shell may have gaps between its marks, so its centre is a mean and needn't be a level. Weight in a distant band can pull a mark far out, and the centre too.", "Densities of states are of both spins, and are converged to about 5%, except beside narrow peaks and in dips. Those at the Fermi level are averaged over about 0.1 eV, so beside a steep edge they take in its tail.", "The rest of the states lies in shells that aren't named, such as most elements' outer s, or in no orbital, as between the atoms. Most metals' empty p shells aren't projected on, so their neighbours' counts and shares take in part of that weight.", "The remaining notes are on the crystal's structure and ground state.", "r²SCAN puts the magnetic metals Cr, Fe and Co too low in energy beside many of their compounds, so one that has been made can seem unstable, most of all where that element is among its competing phases.", "r²SCAN can give a metal moments that are too large, or that the real one lacks, and can choose the wrong order.", "r²SCAN's large moments on Mn made several metals' volumes over 5% too large in our tests."], "caution": "The crystal's structure or ground state is in some doubt; see the notes after the results.", "structure": {"cell": {"a": 4.036, "b": 7.131, "c": 5.293}, "sites": [["Mn", "2a", 0, 0.007, 0], ["Mn", "2b", 0.5, 0.4961, 0.0237], ["Co", "2a", 0, 0.3164, 0.3091], ["Co", "2b", 0.5, 0.1743, 0.71], ["Ga", "2a", 0, 0.3442, 0.7845], ["Ge", "2b", 0.5, 0.1614, 0.2358]], "relaxed_in": "r²SCAN", "starting_structure": "a calculated one, made by putting other elements into a structure from the Materials Project or the Crystallography Open Database and relaxing it with the learned potential PET-OMat"}, "values": {"filled_shells": {"Mn 3d": {"electrons_per_atom": 5.7, "centre_eV": -2.73, "lower_mark_eV": -4.7, "upper_mark_eV": -1.1}, "Co 3d": {"electrons_per_atom": 8.0, "centre_eV": -2.01, "lower_mark_eV": -4.0, "upper_mark_eV": -0.7}, "Ga 4s": {"electrons_per_atom": 1.3, "centre_eV": -7.52, "lower_mark_eV": -9.1, "upper_mark_eV": -3.7}, "Ga 4p": {"electrons_per_atom": 2.7, "centre_eV": -3.68, "lower_mark_eV": -7.2, "upper_mark_eV": -1.1}, "Ge 4s": {"electrons_per_atom": 1.5, "centre_eV": -9.8, "lower_mark_eV": -11.4, "upper_mark_eV": -5.0}, "Ge 4p": {"electrons_per_atom": 3.2, "centre_eV": -4.3, "lower_mark_eV": -6.8, "upper_mark_eV": -1.4}}, "states_at_the_fermi_level_per_eV_per_atom": 0.46, "mean_states_per_eV_per_atom_in_ranges_from_the_fermi_level": {"−1.5 to 0 eV": 0.96, "−0.3 to 0 eV": 0.59, "0 to 0.3 eV": 0.42, "0 to 1.5 eV": 0.56}, "shares_at_the_fermi_level_percent": {"Co 3d": 51, "Mn 3d": 22, "Ga 4p": 9, "Ge 4p": 8, "Ge 4s": 1, "Ga 4s": 1, "the rest": 8}, "states_at_the_fermi_level_per_eV_per_atom_of_its_element": {"Mn 3d": 0.3, "Co 3d": 0.71, "Ga 4s": 0.03, "Ga 4p": 0.24, "Ge 4s": 0.036, "Ge 4p": 0.22}}, "ground_state": {"method": "r²SCAN", "program": "our DFT code", "energy_above_hull_meV_per_atom": 72, "magnetic_order": "ferromagnetic", "kind_of_order_is_decided_in_this_method": false}, "notes_on_the_results": {"notes": ["Within 1.5 eV of the Fermi level the density of states, per eV and atom and averaged over about 0.1 eV, is highest (1.81) at the lower end of that range. Within 1.5 eV of the Fermi level it is lowest (0.41) at +0.20 eV.", "The remaining notes are on the crystal's structure and ground state.", "The magnetic order is undecided, since the lowest states are too close to rank with confidence."]}, "run_times": {"this_property": ["Our DFT code, r²SCAN single point with density of states (12 atoms, 315 k-points, 1,872-point k-mesh for the density of states, spin-polarised): 2.6 min on 16 vCPUs (Intel Xeon)."]}}